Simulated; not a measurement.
{"formula": "Sr3Ti2O7", "space_group": "I4/mmm", "property": "relaxed structure and ground state", "method": {"name": "LAK", "program": "VASP 6.6.1", "in_general": "The crystal is relaxed with density functional theory in VASP, a plane-wave PAW code, using LAK, a meta-GGA functional, with spin. DFT starts from a learned potential's guess (PET-MAD or PET-OMat) where that lies near the starting structure, and from the starting structure too where the guess goes far. A few collinear magnetic orders are tried wherever a moment survives, and the relaxation keeps the starting symmetry unless such an order lowers it. All this is at 0 K, for perfectly ordered crystals, without zero-point energy, spin–orbit coupling, a Hubbard U or long-range dispersion forces. VASP gives the energies, forces and stresses, and our own optimiser moves the atoms and the cell, with the stress corrected for the finite cutoff."}, "structure": {"cell": {"a": 3.928, "c": 20.531}, "sites": [["Sr", "2a", 0, 0, 0], ["Sr", "4e", 0, 0, 0.1847], ["Ti", "4e", 0, 0, 0.4028], ["O", "2b", 0, 0, 0.5], ["O", "4e", 0, 0, 0.3068], ["O", "8g", 0, 0.5, 0.0959]], "relaxed_in": "LAK", "starting_structure": "a measured one from the Crystallography Open Database", "before_relaxation": {"space_group": "I4/mmm", "cell": {"a": 3.899, "c": 20.4}, "sites": [["Sr", "2a", 0, 0, 0], ["Sr", "4e", 0, 0, 0.185], ["Ti", "4e", 0, 0, 0.405], ["O", "2b", 0, 0, 0.5], ["O", "4e", 0, 0, 0.31], ["O", "8g", 0, 0.5, 0.095]]}}, "values": {"volume_Å3_per_atom": 13.2, "density_g_per_cm3": 4.93, "formation_energy_eV_per_atom": -3.39, "band_gap_eV": 2.45, "least_direct_gap_eV": 2.77, "magnetic_order": "none"}, "measured": ["Measured at an unlisted temperature: a = 3.899 Å and c = 20.400 Å (Roczniki Chemii 33, 239, 1959; COD 1530317). The relaxed volume is 2.1% larger. In the measured cell, the relaxed fractional coordinates put every atom within 0.07 Å of its measured place."], "notes_on_the_results": {"notes": ["Relaxed Sr₃Ti₂O₇: space group I4/mmm, 12 atoms in the primitive cell, 13.20 Å³ per atom, 4.93 g/cm³", "Neighbours: Sr1 has 12 O at 2.78 Å [SrO₁₂ cuboctahedron]. Sr2 has 9 O (1 at 2.51, 4 at 2.68 and 4 at 2.78 Å). Ti has 6 O (4 at 1.96, 1 at 1.97 and 1 at 2.00 Å) [TiO₆ octahedron]. O1 has 2 Ti at 2.00 Å (180° apart) and 4 Sr at 2.78 Å. O2 has 1 Ti at 1.97 Å and 5 Sr (1 at 2.51 and 4 at 2.78 Å). O3 has 2 Ti at 1.96 Å (178° apart) and 4 Sr (2 at 2.68 and 2 at 2.78 Å). The shortest Sr–Ti distance is 3.31 Å, Sr–Sr 3.79 Å and Ti–Ti 3.93 Å.", "Formation energy: −3.390 eV per atom, from fcc Sr (space group Fm-3m), ω-Ti (space group P6/mmm, ferrimagnetic in LAK, unlike the real metal; LAK puts this form 16 meV per atom lower than hcp Ti) and O₂ molecules.", "Magnetism: no moments survive from a start with parallel spins.", "Band gap (LAK): 2.45 eV, indirect, from the zone-boundary point k = (0.5, 0.5, 0) to Γ. The least direct gap is 2.77 eV, at Γ. Here k is in the reciprocal axes of the conventional cell."]}, "run_times": {"this_calculation": ["VASP, LAK single point, 2 runs (12 atoms): 2.8 min (49 k-points, spin-polarised, light settings) and 3.0 min (128 k-points) on 4 vCPUs (AMD EPYC).", "The learned potential PET-OMat, finite-difference Hessian to precondition DFT's relaxation (12 atoms): 11 s on 4 vCPUs (AMD EPYC).", "VASP, LAK relaxation (12 atoms, 49 k-points, 3 steps): 4.4 min on 4 vCPUs (AMD EPYC).", "VASP, LAK single point with band energies (12 atoms, 64 k-points, bands at 76 k-points): 7.2 min on 4 vCPUs (AMD EPYC).", "Together these used 70 vCPU-minutes."]}}